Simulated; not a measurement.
{"formula": "NiBi3", "space_group": "Im-3", "property": "electric field gradients and quadrupole couplings", "method": {"name": "r²SCAN+rVV10", "program": "our DFT code", "known_error": "In our tests on 74 crystals, 83 quadrupole couplings of various elements lay typically 10% from the measured ones, and within 25% four times in five, though small ones can be far off."}, "notes": ["The gradients are for atoms at rest. Vzz is the tensor's principal value of largest size. A coupling is the size of eQVzz/h, for the isotope's tabulated quadrupole moment Q (Stone, IAEA, INDC(NDS)-0833, 2021, and for Bi arXiv:2503.19488). The gradients are calculated with harder PAW data than usual, which can change the gradients at elements other than Bi by about a tenth.", "Spin–orbit coupling is left out, which can move the gradients at and beside Bi. In our tests it moved some heavy elements' by next to nothing, and Bi's in Bi₂Se₃ by over half.", "The gradient at Ni is less sure than the known error says. In our repeats of gradients over 0.3 × 10²¹ V/m² that passed our other checks, our DFT code's and VASP's sizes differed by over a quarter at 17 of 48 sites of Ni and 12 of 44 of Ir, against 4% of all others."], "caution": "Some of these results are doubtful; see the notes after them.", "structure": {"cell": {"a": 9.532}, "sites": [["Ni", "8c", 0.25, 0.25, 0.25], ["Bi", "24g", 0, 0.1617, 0.33]], "relaxed_in": "r²SCAN+rVV10", "starting_structure": "a guess, made by putting other elements into another crystal's structure, and relaxing or resizing it with learned potentials"}, "values": {"sites": {"Ni": {"Vzz_1e21_V_per_m2": -1.25, "asymmetry": 0.0, "isotope": "61Ni", "quadrupole_coupling_size_MHz": 4.91, "highest_NQR_line_MHz": 2.46}, "Bi": {"Vzz_1e21_V_per_m2": -26.2, "asymmetry": 0.51, "Vzz_axis": "along ⟨100⟩", "isotope": "209Bi", "quadrupole_coupling_size_MHz": 268, "highest_NQR_line_MHz": 43.6}}}, "ground_state": {"method": "r²SCAN+rVV10", "program": "our DFT code", "energy_above_hull_meV_per_atom": 15, "magnetic_order": "none"}, "notes_on_the_results": {"notes": ["By Löwdin's projections, Bi's p orbital along the axis of Vzz holds 1.15 electrons, and the two across it 1.03 each on average. These counts move charge from anions to cations, so they compare only between sites with like neighbours, and to about 0.03 electron. In our tests an imbalance of under 0.2 electron followed the gradient poorly.", "At Ni, a coarser mesh of k-points may change the gradient by up to a quarter, or by 0.04 × 10²¹ V/m² where it is small."]}, "run_times": {"this_property": ["Our DFT code, r²SCAN+rVV10 single point with electric field gradients, 2 runs (16 atoms, 800 eV cutoff): 35 s (6×6×6 k-mesh) and 76 s (8×8×8 k-mesh) on 16 vCPUs (Intel Xeon).", "Our DFT code, r²SCAN+rVV10 single point (16 atoms, 6×6×6 k-mesh): 28 s on 16 vCPUs (Intel Xeon).", "Together these used 37 vCPU-minutes."]}}